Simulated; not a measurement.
{"formula": "NaLiFe(PO4)F", "space_group": "Pnma", "property": "relaxed structure and formation energy", "method": {"name": "r²SCAN+U (U = 2.5 eV on Fe)", "program": "dft", "known_error": "On oxides and halides with a U in our tests, it missed measured formation enthalpies by 0.03 eV per atom and volumes by 1% on average. Its competing phases and elements may have used any of our builds. Put on one zero, their energies agreed within 0.13 meV per atom in nine of ten, but about one magnetic run in fifty ended in another state."}, "notes": ["A learned potential took the relaxation's first steps, and DFT finished it. No distortion of lower symmetry was looked for, except any that an order of spins or orbitals brings, so the crystal may be unstable against one.", "The hull is built from a list of measured and predicted phases of these elements, in the same method. Most of those were relaxed by a learned potential and then loosely by DFT, which in a few left the potential's cell as it was.", "The energies of the metals with a U, and of O₂, F₂ and Cl₂, each have a shift that is fitted to measured formation enthalpies.", "In our tests on fluorides of Cr and Co, the method favoured the metal's higher valence by about 0.2 eV per metal atom, which bears on the energy above the hull.", "A label such as Li1 counts that element's sites, in the structure's order.", "Our list of phases has no other structure of this formula, so none was compared.", "In our tests on oxides, the gap in r²SCAN with a U missed measured ones by 0.5 eV on average, and was about as often too wide as too narrow.", "r²SCAN+U can choose the wrong magnetic order, or give one to a crystal that really has none."], "caution": "Some of these results are doubtful; see the notes after them.", "values": {"formation_energy_eV_per_atom": -2.501, "energy_above_hull_meV_per_atom": 4, "band_gap_eV": 2.94, "gap_is_direct": false, "least_direct_gap_eV": 3.17, "density_g_per_cm3": 3.34, "volume_Å3_per_atom": 11.04, "magnetic_order": "ferrimagnetic", "kind_of_order_is_decided_in_this_method": true, "net_moment_μB_per_formula_unit": 0.0, "dimensions_of_bonding": 3, "is_polar": false, "nearest_neighbours_Å": {"P–O": 1.51, "Li–F": 1.82, "Li–O": 1.98, "Fe–O": 2.04, "Na–O": 2.24}, "neighbours": {"Na": "5 O at 2.24 to 2.73 Å and 2 F at 2.33 and 2.82 Å", "Li1": "4 O (1 at 1.98, 2 at 2.06 and 1 at 2.46 Å) and 1 F at 2.04 Å [distorted LiO₄F square pyramid]", "Li2": "1 F at 1.82 Å and 4 O (1 at 1.98, 2 at 2.10 and 1 at 2.58 Å) [distorted LiFO₄ trigonal bipyramid]", "Fe1 and Fe2": "4 O at 2.04 to 2.18 Å and 2 F at 2.13 to 2.17 Å [FeO₄F₂ octahedron, angles 81 to 99°]", "P1 and P2": "4 O at 1.51 to 1.56 Å", "O1 and O2": "1 P at 1.51 to 1.53 Å, 1 Li at 1.98 Å and 2 Na at 2.24 to 2.29 Å", "O3": "1 P at 1.56 Å, 2 Fe at 2.13 Å, 1 Li at 2.58 Å and 2 Na at 2.73 Å", "O4": "1 P at 1.55 Å, 2 Fe at 2.18 Å and 1 Li at 2.46 Å", "O5 and O6": "1 P at 1.54 to 1.56 Å, 1 Fe at 2.04 to 2.07 Å, 1 Li at 2.06 to 2.10 Å and 1 Na at 2.43 to 2.45 Å", "F1": "1 Li at 2.04 Å, 2 Fe at 2.17 Å and 2 Na at 2.33 Å", "F2": "1 Li at 1.82 Å, 2 Fe at 2.13 Å and 2 Na at 2.82 Å"}, "shortest_distances_of_other_pairs_Å": {"Li–P": 2.79, "Na–Fe": 3.01, "Na–Na": 3.08, "Na–P": 3.12, "Li–Fe": 3.14, "Na–Li": 3.16, "Fe–Fe": 3.17}, "lowest_mixture_of_other_formulas": [{"formula": "NaFePO4", "space_group": "Pnma", "share_of_atoms": 0.778, "formation_energy_eV_per_atom": -2.311, "structure_is_from": "the Materials Project"}, {"formula": "LiF", "space_group": "Fm-3m", "share_of_atoms": 0.222, "formation_energy_eV_per_atom": -3.182, "structure_is_from": "the Materials Project"}], "energy_above_that_mixture_meV_per_atom": 4}, "measured": ["Measured: volume 11.11 Å³/atom (300 K, diffraction)."], "structure": {"cell": {"a": 10.994, "b": 6.339, "c": 11.409}, "sites": [["Na", "8d", 0.2247, 0.0074, 0.1513], ["Li", "4c", 0.272, 0.25, 0.9088], ["Li", "4c", 0.4449, 0.25, 0.268], ["Fe", "4a", 0, 0, 0], ["Fe", "4b", 0, 0, 0.5], ["P", "4c", 0.042, 0.25, 0.7581], ["P", "4c", 0.2458, 0.25, 0.42], ["O", "4c", 0.1812, 0.25, 0.7591], ["O", "4c", 0.2659, 0.25, 0.2888], ["O", "4c", 0.3719, 0.25, 0.4833], ["O", "4c", 0.4917, 0.25, 0.8685], ["O", "8d", 0.0065, 0.5483, 0.179], ["O", "8d", 0.1791, 0.0495, 0.462], ["F", "4c", 0.1325, 0.25, 0.0269], ["F", "4c", 0.4355, 0.25, 0.1083]], "relaxed_in": "r²SCAN+U (U = 2.5 eV on Fe)", "before_relaxation": {"source": "a calculated one from the Materials Project", "space_group": "Pnma", "cell": {"a": 11.163, "b": 6.423, "c": 11.562}, "sites": [["Na", "8d", 0.2227, 0.0054, 0.1571], ["Li", "4c", 0.2695, 0.25, 0.9137], ["Li", "4c", 0.4443, 0.25, 0.2694], ["Fe", "4a", 0, 0, 0], ["Fe", "4b", 0, 0, 0.5], ["P", "4c", 0.0419, 0.25, 0.7588], ["P", "4c", 0.2461, 0.25, 0.4231], ["O", "4c", 0.1803, 0.25, 0.7621], ["O", "4c", 0.2636, 0.25, 0.2919], ["O", "4c", 0.3732, 0.25, 0.4827], ["O", "4c", 0.4932, 0.25, 0.8678], ["O", "8d", 0.0069, 0.5493, 0.1791], ["O", "8d", 0.1807, 0.0505, 0.4662], ["F", "4c", 0.1304, 0.25, 0.0304], ["F", "4c", 0.4376, 0.25, 0.1071]]}}, "notes_on_the_results": {"notes": ["Through its 5 O and 2 F, Na shares faces with 1 Na and 1 Fe, edges with 1 Na, 2 Li, 1 Fe and 1 P, and corners with 3 Li, 3 Fe and 3 P. Through its 4 O and 1 F, Li1 shares edges with 2 Na and 2 Fe, and corners with 2 Na, 2 Fe and 4 P. Through its 4 O and 1 F, Li2 shares edges with 2 Na, 2 Fe and 1 P, and corners with 4 Na, 2 Fe and 2 P. Through its 4 O and 2 F, Fe1 shares faces with 2 Na, edges with 2 Li and 2 Fe, and corners with 4 Na, 2 Li and 4 P. Through its 4 O and 2 F, Fe2 shares edges with 2 Na, 2 Li and 2 Fe, and corners with 2 Na, 2 Li and 4 P. Through its 4 O, P1 shares corners with 4 Na, 4 Li and 4 Fe. Through its 4 O, P2 shares edges with 2 Na and 1 Li, and corners with 2 Na, 2 Li and 4 Fe.", "The formation energy is relative to bcc Na, bcc Li, Fe's fitted energy, black P (measured enthalpies usually start from red P or else from white P, which lies higher), O₂'s fitted energy and F₂'s fitted energy.", "The relaxed crystal is itself among the listed phases, one from the Materials Project, and the Materials Project or the COD lists a sample in its space group.", "Its opposed Fe moments are equal, as in an antiferromagnet, and it counts as ferrimagnetic only because no symmetry relates their sites.", "In rougher runs, whose k-points may differ, another magnetic order lies only 1.9 meV per Fe above the one that is given, and has a gap in r²SCAN+U that is about 0.4 eV wider.", "Occupations of the d shells' natural orbitals, out of 1 for each spin, with U = 2.5 eV on Fe: Fe1, majority 1.00 × 3, 0.99 × 2 and minority 0.99, 0.12, 0.07, 0.04, 0.02; Fe2, majority 1.00 × 4, 0.99 and minority 0.99, 0.11, 0.07, 0.03 × 2.", "The electrons with a U may settle in several states, and this is the lowest that a search found in this cell.", "The band gap runs from the top of the valence bands at Γ in the spin of the positive moments to the bottom of the conduction bands at Γ in the other. The least direct gap within one spin lies at Γ."]}, "run_times": {"relaxation_and_ground_state": ["The learned potential PET-OMat, first guess at the structure, which DFT may not use (72 atoms): 13 s on 4 vCPUs (Intel Xeon).", "r²SCAN+U single point, 63 runs (spin-polarised): from 17 s (72 atoms, 12 k-points, light settings) to 5.5 min (144 atoms, 24 k-points) on 16 vCPUs, summing to 49 min.", "r²SCAN+U single point (72 atoms, 12 k-points, light settings): 27 s on 4 vCPUs (AMD EPYC).", "r²SCAN+U search for the lowest filling of the orbitals (72 atoms, 4 k-points, spin-polarised, light settings): 7.5 min on 16 vCPUs (Intel Xeon).", "r²SCAN+U search for the lowest filling of the orbitals (72 atoms, 4 k-points, spin-polarised, light settings): 2.0 min on 4 vCPUs (AMD EPYC).", "r²SCAN+U relaxation (72 atoms, 12 k-points, spin-polarised, 6 steps): 41 s on 16 vCPUs (AMD EPYC).", "r²SCAN+U single point with band energies, 2 runs (72 atoms, 48 k-points, spin-polarised): 47 s (bands at 9 k-points) and 4.2 min (bands at 47 k-points) on 16 vCPUs.", "Together these used 17 vCPU-hours."]}}